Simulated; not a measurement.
{"formula": "Nb2FeGe2", "space_group": "C2/m", "property": "band gap", "method": {"name": "HSE06, without phonons or spin–orbit coupling", "program": "dft", "known_error": "In our tests HSE06 closed several narrow gaps, of up to 0.3 eV, and an optical one of 0.75 eV. A zero can also be false where the real crystal has a lower symmetry."}, "notes": ["The remaining notes are on the crystal's structure and ground state.", "r²SCAN puts the magnetic metals Cr, Fe and Co too low in energy beside many of their compounds, so one that has been made can seem unstable, most of all where that element is among its competing phases.", "r²SCAN can give a metal moments that are too large, or that the real one lacks, and can choose the wrong order."], "structure": {"cell": {"a": 9.665, "b": 3.875, "c": 9.294, "beta": 117.63}, "sites": [["Nb", "4i", 0.0047, 0, 0.1739], ["Nb", "4i", 0.185, 0, 0.6017], ["Fe", "4i", 0.2868, 0, 0.1414], ["Ge", "4i", 0.3527, 0, 0.9266], ["Ge", "4i", 0.4705, 0, 0.6193]], "relaxed_in": "r²SCAN", "starting_structure": "a calculated one from the Alexandria database"}, "values": {"band_gap_eV": 0.0}, "ground_state": {"method": "r²SCAN", "program": "dft", "energy_above_hull_meV_per_atom": 132, "band_gap_eV": 0.0, "magnetic_order": "antiferromagnetic"}, "run_times": {"this_property": ["HSE06 single point with band energies (20 atoms, 60 k-points, bands at 14 k-points, spin-polarised): 98 s on 32 vCPUs (AMD EPYC).", "HSE06 single point (20 atoms, 60 k-points, spin-polarised): 98 s on 16 vCPUs (AMD EPYC).", "Together these used 78 vCPU-minutes."]}}